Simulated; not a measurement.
{"formula": "CdMn2Br6", "space_group": "C2/m", "property": "band gap", "method": {"name": "HSE06, without phonons or spin–orbit coupling", "program": "dft"}, "notes": ["Whether the gap is direct is judged in the zone of the magnetic cell, which is twice as large as the crystal's primitive cell and folds its bands.", "Excitations within a partly filled d shell can absorb light far below this gap.", "The remaining notes are on the crystal's structure and ground state.", "r²SCAN+U+rVV10 can choose the wrong magnetic order, or give one to a crystal that really has none."], "structure": {"cell": {"a": 16.861, "b": 3.9, "c": 7.738, "beta": 102.36}, "sites": [["Cd", "2a", 0, 0, 0], ["Mn", "4i", 0.3324, 0, 0.6653], ["Br", "4i", 0.1686, 0, 0.093], ["Br", "4i", 0.1687, 0, 0.5777], ["Br", "4i", 0.4966, 0, 0.745]], "relaxed_in": "r²SCAN+U+rVV10 (U = 1.7 eV on Mn)", "starting_structure": "a calculated one from the Alexandria database"}, "values": {"band_gap_eV": 4.03, "gap_type": "direct", "least_direct_gap_eV": 4.03, "sizes_of_the_largest_moments_within_atomic_spheres_μB": {"Mn": 4.57}}, "ground_state": {"method": "r²SCAN+U+rVV10", "program": "dft", "energy_above_hull_meV_per_atom": 2, "band_gap_eV": 3.39, "magnetic_order": "antiferromagnetic"}, "notes_on_the_results": {"on_the_method": {"known_error": "We have no test on such salts of divalent manganese, and in our tests on ten ionic halides without moments, to which it gave 4 to 6 eV, HSE06 was 1.1 to 2.6 eV narrower than the measured band gap."}}, "run_times": {"this_property": ["HSE06 single point with band energies (18 atoms, 15 k-points, bands at 5 k-points, spin-polarised): 79 s on 16 vCPUs (Intel Xeon)."]}}